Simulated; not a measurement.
{"formula": "MgTiPtGa", "space_group": "F-43m", "property": "relaxed structure and formation energy", "method": {"name": "r²SCAN", "program": "dft", "known_error": "On alloys and other crystals with few anions or none in our tests, it missed measured formation enthalpies by 0.05 eV per atom and volumes by 1.5% on average. Its competing phases and elements may have used any of our builds. Put on one zero, their energies agreed within 0.13 meV per atom in nine of ten, but about one magnetic run in fifty ended in another state."}, "notes": ["A learned potential took the relaxation's first steps, and DFT finished it. No distortion of lower symmetry was looked for, except any that an order of spins or orbitals brings, so the crystal may be unstable against one.", "The values with spin–orbit coupling rest on a further run, with no atom moved. All the others leave it out.", "The hull is built from a list of measured and predicted phases of these elements, in the same method. Most of those were relaxed by a learned potential and then loosely by DFT, which in a few left the potential's cell as it was.", "In our tests the cohesive energies of 22 transition metals missed by 0.4 eV per atom on average, and a compound carries its elements' errors in proportion.", "The states at the Fermi level are averaged over about 0.1 eV.", "Our list of phases has no other structure of this formula, so none was compared."], "values": {"formation_energy_eV_per_atom": -0.647, "energy_above_hull_meV_per_atom": 106, "cohesive_energy_eV_per_atom": 4.38, "band_gap_eV": 0.0, "states_at_fermi_level_per_eV_per_atom": 0.49, "unenhanced_sommerfeld_coefficient_mJ_per_K2_per_mol_of_atoms": 1.15, "density_g_per_cm3": 8.79, "volume_Å3_per_atom": 15.92, "magnetic_order": "none", "formation_energy_with_spin_orbit_eV_per_atom": -0.637, "band_gap_with_spin_orbit_eV": 0.0, "states_at_fermi_level_with_spin_orbit_per_eV_per_atom": 0.45, "dimensions_of_bonding": 3, "is_polar": false, "nearest_neighbours_Å": {"Mg–Ga": 2.74, "Ti–Pt": 2.74}, "neighbours": {"Mg": "4 Ga at 2.74 Å, 4 Pt at 2.74 Å and 6 Ti at 3.17 Å", "Ti": "4 Pt at 2.74 Å, 4 Ga at 2.74 Å and 6 Mg at 3.17 Å", "Pt": "4 Ti at 2.74 Å, 4 Mg at 2.74 Å and 6 Ga at 3.17 Å", "Ga": "4 Mg at 2.74 Å, 4 Ti at 2.74 Å and 6 Pt at 3.17 Å"}, "lowest_mixture_of_other_formulas": [{"formula": "TiPtGa", "space_group": "P-62c", "share_of_atoms": 0.3, "formation_energy_eV_per_atom": -0.909, "structure_is_by_analogy": true}, {"formula": "Mg3TiPt2", "space_group": "Fd-3m", "share_of_atoms": 0.3, "formation_energy_eV_per_atom": -0.777, "structure_is_by_analogy": true}, {"formula": "TiGa", "space_group": "P4/mmm", "share_of_atoms": 0.2, "formation_energy_eV_per_atom": -0.527, "structure_is_from": "the Materials Project"}, {"formula": "Mg2PtGa", "space_group": "P6_3/mmc", "share_of_atoms": 0.2, "formation_energy_eV_per_atom": -0.709, "structure_is_from": "OQMD"}], "energy_above_that_mixture_meV_per_atom": 106}, "structure": {"cell": {"a": 6.339}, "sites": [["Mg", "4a", 0, 0, 0], ["Ti", "4b", 0.5, 0.5, 0.5], ["Pt", "4c", 0.25, 0.25, 0.25], ["Ga", "4d", 0.75, 0.75, 0.75]], "relaxed_in": "r²SCAN", "before_relaxation": {"source": "a calculated one from the Alexandria database", "space_group": "F-43m", "cell": {"a": 6.382}, "sites": [["Mg", "4a", 0, 0, 0], ["Ti", "4b", 0.5, 0.5, 0.5], ["Pt", "4c", 0.25, 0.25, 0.25], ["Ga", "4d", 0.75, 0.75, 0.75]]}}, "notes_on_the_results": {"notes": ["The formation energy is relative to hcp Mg, ω-Ti (lower in r²SCAN than its usual form), fcc Pt and α-Ga.", "No lower state came from starting with parallel or opposed spins. The first, coarse run had moments, which died in the relaxation."]}, "run_times": {"relaxation_and_ground_state": ["The learned potential PET-MAD, first guess at the structure, which DFT may not use (4 atoms): 13 s on 4 vCPUs (AMD EPYC).", "r²SCAN single point, 7 runs: from 4 s (4 atoms, 8×8×8 k-mesh, spin-polarised, light settings) to 18 s (8 atoms, 256 k-points, spin-polarised, light settings) on 4 vCPUs, summing to 62 s.", "r²SCAN relaxation, 3 runs (4 atoms, 4 steps): from 9 s (15×15×15 k-mesh) to 13 s (9×9×9 k-mesh, spin-polarised) on 4 vCPUs, summing to 34 s.", "r²SCAN single point with band energies (4 atoms, 9×9×9 k-mesh, bands at 132 k-points): 12 s on 4 vCPUs (Intel Xeon).", "r²SCAN single point with density of states (4 atoms, 13×13×13 k-mesh): 17 s on 4 vCPUs (Intel Xeon).", "r²SCAN+SOC single point with density of states (4 atoms, 13×13×13 k-mesh): 12 s on 16 vCPUs (AMD EPYC).", "Together these used 12 vCPU-minutes."]}}